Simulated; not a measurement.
{"formula": "TiRhSb", "space_group": "F-43m", "property": "Raman spectrum", "method": {"name": "harmonic modes at Γ, from force constants, Born charges and Raman tensors by perturbation theory in r²SCAN, with Placzek's formula for a powder's areas at 532 nm and 300 K, off resonance", "program": "The DFT code, with our own scripts for the modes, their symmetries and their areas", "known_error": "In our tests on 40 insulators, half of 110 measured Raman lines were met within 1.4%, and nine in ten within 7%; the line of largest area was the one that is measured strongest in 8 of 10 crystals (whose spectra we took from memory), and no efficiency was set against a measured one."}, "notes": ["Strongest means of largest area. Widths aren't calculated, and a narrow line may stand taller.", "Only a few kinds of bond are examined in naming a mode's motion, so it may also stretch others.", "The values leave out spin–orbit coupling."], "caution": "Some of these results are doubtful; see the notes after them.", "values": {"lines_allowed_by_symmetry": 2, "strongest_line_cm-1": 230, "strongest_line_percent_of_area": 78, "strongest_line_efficiency_1e-9_per_cm_per_sr": 7700, "total_efficiency_1e-9_per_cm_per_sr": 9900, "lines": [{"frequency_cm-1": 207, "symmetry": "T2", "area_percent_of_strongest": 28, "kinetic_energy_and_motion": "Sb 55%, Rh 25%, Ti 21%; stretches Rh–Sb"}, {"frequency_cm-1": 230, "symmetry": "T2", "area_percent_of_strongest": 100, "kinetic_energy_and_motion": "Ti 62%, Rh 38%"}], "optical_modes_by_where_symmetry_allows_them": {"Raman and infrared": "2T2"}, "mean_electronic_permittivity": 17.29}, "structure": {"cell": {"a": 6.105}, "sites": [["Ti", "4a", 0, 0, 0], ["Rh", "4c", 0.25, 0.25, 0.25], ["Sb", "4b", 0.5, 0.5, 0.5]], "relaxed_in": "r²SCAN", "starting_structure": "a calculated one from the Materials Cloud three-dimensional crystals database, as copied in the data set Massive Atomic Diversity"}, "ground_state": {"method": "r²SCAN", "program": "dft", "energy_above_hull_meV_per_atom": 0, "magnetic_order": "none"}, "notes_on_the_results": {"notes": ["With a least direct gap of only 1.83 eV in r²SCAN, the Raman strengths are rough, and in our test a gap of 1.2 eV gave ZnO the wrong strongest line. They grow fast as a gap narrows, so any error in the gap shows in them, and a laser of 2.33 eV that is near the real gap, or above it, gives other strengths, by resonance.", "Polar modes are given at their transverse frequencies, with only the Raman area that is scattered within about 15 cm⁻¹ of those. Their longitudinal and oblique waves scatter at other frequencies, up to 279 cm⁻¹, and are left out of the lines, the total and the shares.", "A separate calculation of its harmonic spectrum, by frozen waves, found no imaginary mode at its own wavevectors.", "The remaining notes are on the crystal's structure and ground state.", "Without spin–orbit coupling, a narrow gap in r²SCAN of a compound of Sb, Te, Hg or Tl can be too wide as well as too narrow."]}, "run_times": {"this_property": ["r²SCAN DFPT Γ-point phonons, permittivity and Born charges with their ground state (3 atoms, 7×7×7 k-mesh, further k-points of its own for the field's response): 15 s on 4 vCPUs (AMD EPYC).", "r²SCAN DFPT Raman tensors and χ⁽²⁾ with their ground state (3 atoms, 6×6×6 k-mesh, further k-points of its own for the field's response): 13 s on 16 vCPUs (AMD EPYC).", "Together these used 4.5 vCPU-minutes."]}}